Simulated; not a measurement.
{"formula": "Nb2Pd3Pt4", "space_group": "C2/m", "property": "orbital make-up of the electronic states", "method": {"name": "r²SCAN, with Löwdin's projections of the states", "program": "our DFT code", "known_error": "In our tests on 61 crystals, our DFT code and VASP agreed within 0.05 eV on a centre and 1 point on a share nine times in ten, but another choice of orbitals often changes a share by 10 to 60% of itself, and typically moves a centre by 0.1 eV, or by 0.3 for an early metal's d and 0.7 for a metal's p."}, "notes": ["Our DFT code projects the states on free atoms' orbitals, made orthogonal by Löwdin's method, and our own script averages over energy, so counts and shares are approximate.", "A shell's centre is the mean energy of the middle 80% of its filled states, over all its element's atoms, and its marks are the means around their 10% and 90% points. Its count includes its share of the bonds, so a formally empty shell has one too.", "Energies are from the Fermi level, and states are counted down to −12 eV, or −17 for Nb 4d. A shell may have gaps between its marks, so its centre is a mean and needn't be a level. Weight in a distant band can pull a mark far out, and the centre too.", "Densities of states are of both spins, and are converged to about 5%, except beside narrow peaks and in dips. Those at the Fermi level are averaged over about 0.1 eV, so beside a steep edge they take in its tail.", "The rest of the states lies in shells that aren't named, such as most elements' outer s, or in no orbital, as between the atoms. Most metals' empty p shells aren't projected on, so their neighbours' counts and shares take in part of that weight.", "These states are calculated without spin–orbit coupling, which would split Pt 5d."], "values": {"filled_shells": {"Nb 4d": {"electrons_per_atom": 4.0, "centre_eV": -3.18, "lower_mark_eV": -6.0, "upper_mark_eV": -0.4}, "Pd 4d": {"electrons_per_atom": 9.2, "centre_eV": -3.23, "lower_mark_eV": -5.5, "upper_mark_eV": -1.1}, "Pt 5d": {"electrons_per_atom": 8.9, "centre_eV": -3.59, "lower_mark_eV": -5.7, "upper_mark_eV": -1.2}}, "states_at_the_fermi_level_per_eV_per_atom": 0.54, "mean_states_per_eV_per_atom_in_ranges_from_the_fermi_level": {"−1.5 to 0 eV": 0.92, "−0.3 to 0 eV": 0.76, "0 to 0.3 eV": 0.49, "0 to 1.5 eV": 0.53}, "shares_at_the_fermi_level_percent": {"Nb 4d": 35, "Pt 5d": 28, "Pd 4d": 19, "the rest": 19}, "states_at_the_fermi_level_per_eV_per_atom_of_its_element": {"Nb 4d": 0.83, "Pd 4d": 0.3, "Pt 5d": 0.34}}, "structure": {"cell": {"a": 8.886, "b": 3.939, "c": 8.369, "beta": 108.49}, "sites": [["Nb", "4i", 0.3308, 0, 0.7726], ["Pd", "2a", 0, 0, 0], ["Pd", "4i", 0.3314, 0, 0.4439], ["Pt", "4i", 0.0012, 0, 0.3282], ["Pt", "4i", 0.3328, 0, 0.1085]], "relaxed_in": "r²SCAN", "starting_structure": "a calculated one from the Alexandria database"}, "ground_state": {"method": "r²SCAN", "program": "our DFT code", "energy_above_hull_meV_per_atom": 27, "magnetic_order": "none"}, "notes_on_the_results": {"notes": ["Within 1.5 eV of the Fermi level the density of states, per eV and atom and averaged over about 0.1 eV, is highest (1.14) at −1.45 eV. Within 1.5 eV of the Fermi level it is lowest (0.36) at +0.70 eV."]}, "run_times": {"this_property": ["Our DFT code, r²SCAN single point with density of states (9 atoms, 500 k-points, 2,916-point k-mesh for the density of states): 46 s on 16 vCPUs (AMD EPYC)."]}}